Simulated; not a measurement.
{"formula": "ScCoSn4", "space_group": "I4/mcm", "property": "Mössbauer parameters", "of": {"nucleus": "119Sn"}, "method": {"name": "r²SCAN", "program": "dft", "known_error": "In our tests its isomer shifts missed 27 measured ones by 0.12 mm/s on average, and its splittings were typically a quarter off, and too large for tin(II)."}, "notes": ["The parameters are for atoms at rest. Velocities are for the γ ray of 23.87 keV. The splitting has the sign of eQVzz, for the excited level's tabulated quadrupole moment Q of −132 mb (Stone, IAEA, INDC(NDS)-0833, 2021).", "The hyperfine field rests on the calculated magnetic order, leaves out its orbital and dipolar parts, and isn't given as a value. At Sb in Pd₂MnSb it was 15% too large (Phys. Rev. C 13, OSTI 7362589).", "The isomer shift is against CaSnO₃ or SnO₂, from the density at the nucleus by a straight line that is fitted to the measured shifts of 27 sites. How well it ranks similar crystals hasn't been tested.", "Spin–orbit coupling is left out, which can move the gradients at and beside Sn. In our tests it moved some heavy elements' by next to nothing, and Bi's in Bi₂Se₃ by over half.", "The gradients are those of the magnetic state, whose order, uneven filling of the orbitals or slight distortion can give a site a gradient or an asymmetry that the structure's symmetry forbids.", "Where the asymmetry is near 1, the signs and Vzz's axis say little.", "The remaining notes are on the crystal's structure and ground state.", "r²SCAN puts the magnetic metals Cr, Fe and Co too low in energy beside many of their compounds, so one that has been made can seem unstable, most of all where that element is among its competing phases. r²SCAN puts grey tin, the reference for Sn, about 0.1 eV per atom too far below white tin, the metal (against the real difference in Mehl et al., arXiv:2010.07168). So a metal's formation energy can be about 0.1 eV too high for each Sn atom, as our fit to measured intermetallics also finds, with a wide scatter. That changes its energy above the hull only where elemental Sn is a competing phase."], "caution": "The crystal's structure or ground state is in some doubt; see the notes after the results.", "values": {"sites": {"Sn": {"isomer_shift_mm_per_s": 2.18, "quadrupole_splitting_mm_per_s": -0.81, "Vzz_1e21_V_per_m2": 8.69, "asymmetry": 0.91, "Vzz_axis": "at right angles to c (towards a neighbouring Sn)", "contact_hyperfine_field_T": null}}}, "structure": {"cell": {"a": 6.412, "c": 12.698}, "sites": [["Sc", "4c", 0, 0, 0], ["Co", "4a", 0, 0, 0.25], ["Sn", "16l", 0.1663, 0.6663, 0.147]], "relaxed_in": "r²SCAN", "starting_structure": "a calculated one from the Alexandria database"}, "ground_state": {"method": "r²SCAN", "program": "dft", "energy_above_hull_meV_per_atom": 115, "magnetic_order": "antiferromagnetic", "kind_of_order_is_decided_in_this_method": false}, "notes_on_the_results": {"notes": ["At Sn the calculation gives a contact hyperfine field of zero.", "By Löwdin's projections, Sn's valence shell holds 1.51 s and 2.70 p electrons, of which the p orbital along the axis of Vzz holds 0.81 electrons, and the two across it 0.94 each on average. These counts move charge from anions to cations, so they compare only between sites with like neighbours, and to about 0.03 electron. In our tests an imbalance of under 0.2 electron followed the gradient poorly. In a few test crystals an s electron was worth about +3.6 mm/s of shift, and a p electron −0.4.", "The remaining notes are on the crystal's structure and ground state.", "The magnetic order is undecided, since the lowest states are too close to rank with confidence. Only some starts reach its moments, and DFT often gives such a metal moments that the real one lacks, so this one's may not be real."]}, "run_times": {"this_property": ["r²SCAN single point with electric field gradients, 2 runs (12 atoms, spin-polarised): 67 s (392 k-points) and 88 s (800 k-points) on 16 vCPUs (AMD EPYC).", "r²SCAN single point (12 atoms, 392 k-points, spin-polarised): 1.9 min on 16 vCPUs (Intel Xeon).", "Together these used 72 vCPU-minutes."]}}